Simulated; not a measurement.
{"formula": "CaPtAuSb2", "space_group": "P2_1/m", "property": "electric field gradients and quadrupole couplings", "method": {"name": "r²SCAN", "program": "dft", "known_error": "These runs use's own PAW data, which differ from the ground state's."}, "notes": ["The gradients are for atoms at rest. Vzz is the tensor's principal value of largest size. A coupling is the size of eQVzz/h, for the isotope's tabulated quadrupole moment Q (Stone, IAEA, INDC(NDS)-0833, 2021). A site's number counts its element's sites in the structure's order.", "Spin–orbit coupling is left out, which can move the gradients at and beside Pt, Au and Sb. In our tests it moved some heavy elements' by next to nothing, and Bi's in Bi₂Se₃ by over half.", "We haven't compared a gradient at Pt with measurement, so the known error doesn't cover it."], "caution": "Some of these results are doubtful; see the notes after them.", "values": {"sites": {"Ca": {"Vzz_1e21_V_per_m2": 0.22, "asymmetry": 0.85, "isotope": "43Ca", "quadrupole_coupling_size_MHz": 0.217, "highest_NQR_line_MHz": 0.043}, "Pt": {"Vzz_1e21_V_per_m2": -9.65, "asymmetry": 0.39}, "Au": {"Vzz_1e21_V_per_m2": 3.03, "asymmetry": 0.26, "Vzz_axis": "towards a neighbouring Sb", "isotope": "197Au", "quadrupole_coupling_size_MHz": 40.1, "highest_NQR_line_MHz": 20.3}, "Sb1": {"Vzz_1e21_V_per_m2": -7.1, "asymmetry": 0.39, "isotope": "121Sb", "quadrupole_coupling_size_MHz": 93.3, "highest_NQR_line_MHz": 27.2}, "Sb2": {"Vzz_1e21_V_per_m2": -14.1, "asymmetry": 0.45, "isotope": "121Sb", "quadrupole_coupling_size_MHz": 185, "highest_NQR_line_MHz": 53.6}}}, "structure": {"cell": {"a": 4.83, "b": 4.564, "c": 10.752, "beta": 90.99}, "sites": [["Ca", "2e", 0.1939, 0.25, 0.2459], ["Pt", "2e", 0.2503, 0.25, 0.6212], ["Au", "2e", 0.8157, 0.25, -0.0013], ["Sb", "2e", 0.3189, 0.25, 0.862], ["Sb", "2e", 0.7485, 0.25, 0.5086]], "relaxed_in": "r²SCAN", "starting_structure": "a calculated one from the Open Quantum Materials Database"}, "ground_state": {"method": "r²SCAN", "program": "dft", "energy_above_hull_meV_per_atom": 110, "magnetic_order": "none"}, "notes_on_the_results": {"notes": ["At Au, a coarser mesh of k-points changes the gradient by 6%.", "By Löwdin's projections in the DFT code, Au's d orbitals hold 9.70 electrons, and dxy + dx²−y² − (dxz + dyz)/2 − dz² is +0.01, with z along the axis of Vzz. These counts move charge from anions to cations, so they compare only between sites with like neighbours, and to about 0.03 electron. A positive imbalance makes Vzz more positive, but uneven p orbitals, which aren't counted, often outweigh it.", "The gradient at Pt is what is left of large parts that cancel.", "The gradient at Au is less sure than the known error says. Those of linear gold(I) were 11 to 38% too small, and those of square-planar gold(III) up to 1.9 mm/s off, most of all where the measured one is near zero.", "At Ca, Pt, Sb1 and Sb2, a coarser mesh of k-points may change the gradient by up to a quarter, or by 0.04 × 10²¹ V/m² where it is small.", "Where the asymmetry is near 1, Vzz's sign and axis say little."]}, "run_times": {"this_property": ["r²SCAN single point with electric field gradients (10 atoms, 1,690 k-points): 3.0 min on 16 vCPUs (Intel Xeon).", "r²SCAN single point with electric field gradients on a coarser k-mesh as a check (10 atoms, 756 k-points): 2.7 min on 4 vCPUs (Intel Xeon).", "r²SCAN single point (10 atoms, 384 k-points): 24 s on 16 vCPUs (Intel Xeon).", "Together these used 65 vCPU-minutes."]}}